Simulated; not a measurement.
{"formula": "Y6CoRh5", "space_group": "Cmmm", "property": "magnetocrystalline anisotropy and orbital moments", "method": {"name": "r²SCAN with spin–orbit coupling, in the projected form, by second variation, summed by tetrahedra", "program": "dft", "known_error": "On 20 ferromagnetic metals in our tests, given their measured structures and orders, it had the measured easy direction for 16 and the anisotropy constant within a factor of two for 10, but another order can reverse its sign. r²SCAN has no unique form for spins that can tilt. On 60 random magnets with small cells, in the DFT code but with smearing, older PAW data and coarser k-meshes, the spin–orbit part in its multicollinear form, which we trust less, differed from the projected form's by a median of 21%, and had the other sign for 6. In the projected form, second variation came within 10% of self-consistent runs for 56 of the 58 of those that had both."}, "notes": ["The anisotropy is for 0 K, and includes the dipolar energy. We haven't tested the orbital moments against measurements.", "An element's sites are numbered as they come in the structure.", "The remaining notes are on the crystal's structure and ground state.", "r²SCAN puts the magnetic metals Cr, Fe and Co too low in energy beside many of their compounds, so one that has been made can seem unstable, most of all where that element is among its competing phases.", "r²SCAN can give a metal moments that are too large, or that the real one lacks, and can choose the wrong order."], "values": {"anisotropy_constant_MJ_per_m3": 0.044, "anisotropy_energy_meV_per_magnetic_atom": 0.066, "easy_axis": "b", "hard_axis": "c", "direction_is_clear_of_the_k_point_error": true, "orbital_moments_μB": {"spins along b": {"Y1": -0.005, "Y2": -0.001, "Co": 0.055, "Rh1": -0.003, "Rh2": 0.016, "Rh3": 0.014}, "spins along a": {"Y1": -0.003, "Y2": -0.002, "Co": 0.055, "Rh1": -0.002, "Rh2": 0.016, "Rh3": 0.013}}}, "structure": {"cell": {"a": 4.829, "b": 14.476, "c": 6.831}, "sites": [["Y", "4k", 0, 0, 0.2492], ["Y", "8n", 0, 0.3337, 0.2493], ["Co", "2b", 0.5, 0, 0], ["Rh", "2c", 0.5, 0, 0.5], ["Rh", "4i", 0, 0.166, 0], ["Rh", "4j", 0, 0.1676, 0.5]], "relaxed_in": "r²SCAN", "starting_structure": "a calculated one from the Alexandria database"}, "ground_state": {"method": "r²SCAN", "program": "dft", "energy_above_hull_meV_per_atom": 17, "magnetic_order": "ferromagnetic"}, "notes_on_the_results": {"notes": ["Spin–orbit coupling is added to the collinear state by second variation. In r²SCAN the spin moments within atomic spheres are Y1 −0.08, Y2 −0.05, Co 1.52, Rh1 −0.06, Rh2 0.21, Rh3 −0.18 μB.", "The easiest direction is b. Spins along a cost 0.066 meV per magnetic atom more, and along c, the hardest, 0.507. The barrier between the first two is K = 0.044 MJ/m³, to within about 0.015 from the k-points and how they are summed.", "In meV per magnetic atom, the energy along a less that along b is made of +0.067 from spin–orbit coupling in second variation with smearing, +0.000 from removing the smearing and −0.001 from the dipolar fields between the atoms (without a sample's shape). Half the change in each element's spin–orbit energy is Y +0.011, Co +0.011, Rh +0.042. That splits what two elements cause together equally between them, and would add up to the first part if second order were exact.", "Orbital moments are means over a site's atoms, projected on orthogonalised (Löwdin) atomic orbitals, in second variation, and positive where parallel to the atom's spin.", "The dipolar part is summed over the spin density of the run without spin–orbit coupling. It leaves out each atom's field on itself, taking an atom to be all the points that lie nearest to it.", "In its projected form, r²SCAN sees the spin density only along the direction that is being tested, so a tilt of the spins away from that direction has no exchange field.", "The finest k-mesh has 1,296 points. The directions' energies are summed on it by tetrahedra, which have no smearing but converge more slowly with the k-mesh. The density, the spin and orbital moments and the elements' shares have a Gaussian smearing of 0.1 eV. The PAW data and the cutoff, of 561 eV, are the defaults of the DFT code."]}, "run_times": {"this_property": ["r²SCAN single point (12 atoms, 162 k-points, spin-polarised): 40 s on 8 vCPUs (Intel Xeon).", "NumPy and SciPy, dipolar sum over the spin density: 8 s on 8 vCPUs (Intel Xeon).", "r²SCAN single point with force-theorem magnetic anisotropy, continued from the converged state (12 atoms, 162 k-points, 1,296-point k-mesh for the non-self-consistent bands, spin-polarised): 4.3 min on 8 vCPUs (Intel Xeon).", "Together these used 41 vCPU-minutes."]}}